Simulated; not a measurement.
{"formula": "Ag5NpBr12", "space_group": "P-1", "property": "relaxed structure and formation energy", "method": {"name": "r²SCAN+rVV10", "program": "dft", "known_error": "On compounds of Pa to Cm in our tests, with or without rVV10, it missed over 50 measured formation enthalpies by 0.07 to 0.08 eV per atom and 147 volumes by 2.2% on average."}, "notes": ["The hull is built from a list of measured and predicted phases of these elements, in the same method. Most of those were relaxed by a learned potential and then loosely by DFT, which in a few left the potential's cell as it was.", "In our tests the cohesive energies of 22 transition metals missed by 0.4 eV per atom on average, and a compound carries its elements' errors in proportion.", "In our tests the cohesive energies of Th to Cm missed by up to 1 eV per atom.", "A label such as Ag1 counts that element's sites, in the structure's order.", "The formation energy is relative to fcc Ag, α-Np and solid Br₂.", "Our list of phases has no other structure of this formula, so none was compared.", "A partly filled 5f shell has several states in r²SCAN, and a calculation can end in one that is up to 0.1 eV per atom above the lowest, with another gap and another ranking of the magnetic orders. An order of the 5f electrons can distort a crystal far more here than it really does: in our tests it strained a cubic one by 3.5%.", "The moments on neptunium are the spins alone, without the orbital moment, which opposes the spin and is usually as large or larger. The real moments on neptunium, and their order, may be quite different, or they may vanish.", "Neptunium has no stable isotope, so this crystal is radioactive.", "r²SCAN+rVV10 can choose the wrong magnetic order, or give one to a crystal that really has none."], "caution": "Some of these results are doubtful; see the notes after them.", "structure": {"cell": {"a": 6.728, "b": 6.73, "c": 12.739, "alpha": 83.05, "beta": 82.47, "gamma": 63.85}, "sites": [["Ag", "1a", 0, 0, 0], ["Ag", "2i", 0.1677, 0.6677, 0.5001], ["Ag", "2i", 0.3322, 0.3342, 0.0001], ["Np", "1f", 0.5, 0, 0.5], ["Br", "2i", 0.0704, 0.3043, 0.8748], ["Br", "2i", 0.148, 0.9796, 0.6336], ["Br", "2i", 0.206, 0.3372, 0.3697], ["Br", "2i", 0.2625, 0.0291, 0.1243], ["Br", "2i", 0.4038, 0.6371, 0.8755], ["Br", "2i", 0.4763, 0.3076, 0.6335]], "relaxed_in": "r²SCAN+rVV10", "before_relaxation": {"source": "a calculated one from the Alexandria database", "space_group": "C2/m", "cell": {"a": 6.791, "b": 12.553, "c": 13.545, "beta": 97.8}, "sites": [["Ag", "2a", 0, 0, 0], ["Ag", "4g", 0, 0.3331, 0], ["Ag", "4h", 0, 0.1524, 0.5], ["Np", "2d", 0, 0.5, 0.5], ["Br", "4i", 0.1539, 0, 0.3666], ["Br", "4i", 0.2769, 0, 0.8855], ["Br", "8j", 0.1378, 0.3422, 0.3817], ["Br", "8j", 0.2231, 0.1668, 0.1148]]}}, "values": {"formation_energy_eV_per_atom": -0.699, "energy_above_hull_meV_per_atom": 5, "cohesive_energy_eV_per_atom": 2.84, "band_gap_eV": 0.39, "density_g_per_cm3": 5.63, "volume_Å3_per_atom": 28.44, "magnetic_order": "antiferromagnetic", "kind_of_order_is_decided_in_this_method": true, "net_moment_μB_per_formula_unit": 0.0, "dimensions_of_bonding": 2, "is_polar": false, "nearest_neighbours_Å": {"Ag–Br": 2.6, "Np–Br": 2.77}, "neighbours": {"Ag1 and Ag3": "6 Br (4 at 2.60 to 2.61 and 2 at 3.13 to 3.14 Å) [AgBr₆ octahedron, uneven bonds, angles 86 to 94°]", "Ag2": "6 Br (2 at 2.81, 2 at 2.84 and 2 at 2.93 Å) [AgBr₆ octahedron, angles 86 to 95°]", "Np": "6 Br (4 at 2.77 and 2 at 2.79 Å) [NpBr₆ octahedron, angles 85 to 95°]", "Br1, Br4 and Br5": "3 Ag (2 at 2.60 to 2.61 and 1 at 3.13 to 3.14 Å, the nearest two 94° apart)", "Br2, Br3 and Br6": "1 Np at 2.77 to 2.79 Å and 2 Ag at 2.81 to 2.93 Å"}, "shortest_distances_of_other_pairs_Å": {"Ag–Np": 3.79, "Ag–Ag": 3.81}, "lowest_mixture_of_other_formulas": [{"formula": "Ag2NpBr6", "space_group": "R-3", "share_of_atoms": 0.5, "formation_energy_eV_per_atom": -1.099, "structure_is_from": "Alexandria"}, {"formula": "Ag3Br4", "space_group": "C2/m", "share_of_atoms": 0.389, "formation_energy_eV_per_atom": -0.397, "structure_is_by_analogy": true}, {"formula": "Br2", "share_of_atoms": 0.111}], "energy_above_that_mixture_meV_per_atom": 5}, "notes_on_the_results": {"notes": ["DFT reaches this structure both by itself and after a learned potential has taken the relaxation's first steps. No distortion of lower symmetry was looked for, except any that an order of spins or orbitals brings, so the crystal may be unstable against one.", "The crystal's relaxation began in space group C2/m with 18 atoms in the primitive cell, and didn't keep that symmetry.", "Through their 6 Br, Ag1 and Ag3 each share edges with 6 Ag. Through its 6 Br, Ag2 shares edges with 3 Ag and 3 Np. Through its 6 Br, Np shares edges with 6 Ag.", "The strongest bonds, judged by their lengths, form layers, and the shortest contact between those is Br–Br at 3.73 Å.", "Whether the band gap is direct is left open, since the calculated cell, of 72 atoms, is nearly 12 copies of a smaller one, whose bands it folds together. r²SCAN puts the filled 5f levels of neptunium too high and the empty ones too low, so the real gap may be much wider than r²SCAN's, as it was by 1.5 to 2 eV in our tests of three dioxides.", "Its bands and formation energy have no values with spin–orbit coupling, since the further runs for that didn't find the crystal's magnetic state again. In r²SCAN+rVV10 their gaps are 0.37 eV with it and none without it, on their own k-mesh."]}, "run_times": {"relaxation_and_ground_state": ["The learned potential PET-OMat, first guess at the structure, which DFT may not use (18 atoms): 11 s on 4 vCPUs (AMD EPYC).", "r²SCAN+rVV10 single point, 21 runs: from 28 s (18 atoms, 40 k-points, spin-polarised, light settings) to 12 min (72 atoms, 12 k-points, spin-polarised, light settings) on 16 vCPUs (Intel Xeon), summing to 45 min.", "r²SCAN+rVV10 single point (72 atoms, 60 k-points, spin-polarised): 26 min on 32 vCPUs (AMD EPYC).", "r²SCAN+rVV10 relaxation, 7 runs (spin-polarised): from 5.5 min (18 atoms, 32 k-points, 2 steps) to 27 min (18 atoms, 192 k-points, 4 steps) on 16 vCPUs (Intel Xeon), summing to 1.7 h.", "r²SCAN+rVV10 relaxation, 2 runs (72 atoms, 60 k-points, spin-polarised): 69 min (5 steps) and 2.4 h (14 steps) on 32 vCPUs.", "r²SCAN+rVV10 single point with band energies, 2 runs (72 atoms, 60 k-points, spin-polarised): 39 min (bands at 38 k-points) and 39 min (bands at 53 k-points) on 32 vCPUs (AMD EPYC).", "r²SCAN+rVV10 single point with band energies (72 atoms, 8 k-points, bands at 14 k-points, spin-polarised): 29 min on 16 vCPUs (Intel Xeon).", "r²SCAN+rVV10+SOC single point with band energies (72 atoms, 8 k-points, bands at 14 k-points): 2.4 h on 32 vCPUs (AMD EPYC).", "Together these used 292 vCPU-hours."]}}